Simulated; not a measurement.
{"formula": "Ni14CuGe", "space_group": "Amm2", "property": "orbital make-up of the electronic states", "method": {"name": "r²SCAN, with Löwdin's projections of the states", "program": "our DFT code", "known_error": "In our tests on 61 crystals, our DFT code and VASP agreed within 0.05 eV on a centre and 1 point on a share nine times in ten, but another choice of orbitals often changes a share by 10 to 60% of itself, and typically moves a centre by 0.1 eV, or by 0.3 for an early metal's d and 0.7 for a metal's p."}, "notes": ["Our DFT code projects the states on free atoms' orbitals, made orthogonal by Löwdin's method, and our own script averages over energy, so counts and shares are approximate.", "A shell's centre is the mean energy of the middle 80% of its filled states, over all its element's atoms, and its marks are the means around their 10% and 90% points. Its count includes its share of the bonds, so a formally empty shell has one too.", "Energies are from the Fermi level, and states are counted down to −12 eV, or −17 for Ge 4s and Ge 4p. A shell may have gaps between its marks, so its centre is a mean and needn't be a level. Weight in a distant band can pull a mark far out, and the centre too.", "Densities of states are of both spins, and are converged to about 5%, except beside narrow peaks and in dips. Those at the Fermi level are averaged over about 0.1 eV, so beside a steep edge they take in its tail.", "The rest of the states lies in shells that aren't named, such as most elements' outer s, or in no orbital, as between the atoms. Most metals' empty p shells aren't projected on, so their neighbours' counts and shares take in part of that weight.", "The remaining notes are on the crystal's structure and ground state.", "r²SCAN can give a metal moments that are too large, or that the real one lacks, and can choose the wrong order."], "values": {"filled_shells": {"Ni 3d": {"electrons_per_atom": 8.8, "centre_eV": -2.25, "lower_mark_eV": -4.3, "upper_mark_eV": -0.7}, "Cu 3d": {"electrons_per_atom": 9.7, "centre_eV": -3.35, "lower_mark_eV": -4.8, "upper_mark_eV": -1.5}, "Ge 4s": {"electrons_per_atom": 1.5, "centre_eV": -10.12, "lower_mark_eV": -11.6, "upper_mark_eV": -3.5}, "Ge 4p": {"electrons_per_atom": 3.2, "centre_eV": -5.14, "lower_mark_eV": -7.4, "upper_mark_eV": -1.8}}, "states_at_the_fermi_level_per_eV_per_atom": 1.05, "mean_states_per_eV_per_atom_in_ranges_from_the_fermi_level": {"−1.5 to 0 eV": 1.78, "−0.3 to 0 eV": 1.09, "0 to 0.3 eV": 1.09, "0 to 1.5 eV": 0.6}, "shares_at_the_fermi_level_percent": {"Ni 3d": 91, "Ge 4p": 1, "Cu 3d": 1, "the rest": 6}, "states_at_the_fermi_level_per_eV_per_atom_of_its_element": {"Ni 3d": 1.09, "Cu 3d": 0.17, "Ge 4s": 0.066, "Ge 4p": 0.22}}, "structure": {"cell": {"a": 8.113, "b": 4.958, "c": 8.538}, "sites": [["Ni", "2a", 0, 0, 0], ["Ni", "2a", 0, 0, 0.5004], ["Ni", "4c", 0.2465, 0, 0.1671], ["Ni", "4c", 0.2487, 0, 0.6671], ["Ni", "4d", 0, 0.2495, 0.75], ["Ni", "4e", 0.5, 0.2493, 0.0839], ["Ni", "8f", 0.2475, 0.25, 0.9177], ["Cu", "2b", 0.5, 0, 0.3341], ["Ge", "2b", 0.5, 0, 0.8351]], "relaxed_in": "r²SCAN", "starting_structure": "a calculated one from the Alexandria database"}, "ground_state": {"method": "r²SCAN", "program": "our DFT code", "energy_above_hull_meV_per_atom": 47, "magnetic_order": "ferromagnetic"}, "notes_on_the_results": {"notes": ["Within 1.5 eV of the Fermi level the density of states, per eV and atom and averaged over about 0.1 eV, is highest (2.78) at −1.10 eV. Within 1.5 eV of the Fermi level it is lowest (0.28) at the upper end of that range."]}, "run_times": {"this_property": ["Our DFT code, r²SCAN single point with density of states (16 atoms, 320 k-points, 1,800-point k-mesh for the density of states, spin-polarised): 8.7 min on 16 vCPUs (Intel Xeon)."]}}